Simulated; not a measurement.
{"subject": "Diffusion of one H adatom on bare monoclinic ZrO₂(-111)", "series": ["Adatoms on bare monoclinic ZrO₂(-111), in which the adatom changes", "H adatoms on bare faces of compounds and semiconductors, in which the substrate changes"], "substrate": "The cell has Zr₃₆O₇₂ and one adatom, in 11.97 × 12.18 Å at 114°, and is 24.3 Å high. The slab was cut from the bulk crystal, with 3 trilayers, of which the lowest is held. Its back is bare. Its lattice constants are r²SCAN+rVV10's. The clean slab was relaxed in each semilocal method, also from one random shake, which found nothing lower by over 0.02 eV.", "method": {"r²SCAN+rVV10": "Plane-wave PAW in the DFT code, with a cutoff of 570 eV (the middle of a smooth one), 2 × 2 k-points centred on Γ, Gaussian smearing of 0.01 eV extrapolated to zero, and a dipole correction. Spin is collinear, with a free moment. Each site and saddle is converged to 0.03 eV/Å on DFT's own forces, and each saddle's DFT curvature along its path is negative or nearly zero, unless a doubt says otherwise. Forces had an SCF tolerance of 1e-6 eV an atom, which is looser than the default. Each energy had the default, and the program's search for lower electronic states.", "rev-vdW-DF2": "Converged in the same way in the same cell, with a cutoff of 510 eV. Its points began at r²SCAN+rVV10's, and it had no search of its own for other sites or paths.", "PBEsol": "Converged in the same way in the same cell, with a cutoff of 510 eV. Its points began at r²SCAN+rVV10's, and it had no search of its own for other sites or paths.", "HSE06+D3(BJ)": "Single points on r²SCAN+rVV10's structures, at 510 eV, with the search for lower electronic states. D3 has its published weights, under which its coefficients can jump along a path, so the barriers are HSE06's without it. Only each route's highest saddle was repeated.", "search": "The learned potential PET-MAD-S v1.6.0, corrected to this case's 63 r²SCAN+rVV10 points, proposed the structures. From 30 unlike places it found 24 sites and traced 45 paths between sites. Exchange with the surface's atoms isn't covered. Every energy here is DFT's, but which sites a saddle joins, and the stability of each point in other directions, rest on that corrected potential. Its last rounds also let routes stop at minima beneath the surface that lie above the lowest site, and those then count among its sites.", "left_out": "The energies have no zero-point or thermal part, and no spin–orbit coupling. The cell is neutral, and the surface has no defects but those named."}, "known_errors": ["Against 87 measured barriers on flat faces, mostly of metals, r²SCAN+rVV10's median error is 26% (0.08 eV), more often too high than too low, which misses our mark of 20%. Between cases that share an adatom or a substrate and differ by over 0.1 eV, it has the right order in 169 of 186 pairs, with a mean error of 47% of the mean difference. The measurements have errors too, and those of different laboratories sometimes differ severalfold. Only 9 of them aren't on metals (Ge(001), Si(001), TiO2(110), graphene), and there the median error is 31% (0.09 eV), or 26% in PBEsol.", "Against 26 measured adsorption energies of metal atoms, nearly all on metals, r²SCAN+rVV10's median error is 26% (0.53 eV; always guessing the measured median gives 15%), and it binds too strongly in 21. That misses our mark of 10%.", "A harder search from other starts, begun on another potential, was made for 19 random cases of this sort (4 slower ones, on the less symmetric faces above all, had not ended, and may do worse). It changed 1 of 18 barriers by over 0.03 eV (+0.12 eV), and 3 more had a value in only one of the searches. Rearranged structures are only met by chance, and it met one over 0.1 eV below the usual search's lowest in 4 of those cases. In one its lowest site was 0.1 eV (3%) lower.", "Thicker or wider slabs of this sort weren't tried with an adatom."], "meanings": "An adsorption energy is from the clean slab and the free atom, and is negative where the atom binds. A barrier for hopping is the highest saddle on the lowest route that was found from the adatom's lowest site to a copy of it, less that site's energy. A structure counts as rearranged, and not as a site, if an atom of the slab has left its place, or if the adatom lies over 2 Å below where it would touch the slab from above (by covalent radii).", "doubts": ["Some of these results are doubtful; see the notes after them."], "energies_eV": {"barrier for hopping, in the easiest direction": {"r²SCAN+rVV10": 1.764, "rev-vdW-DF2": 1.687, "PBEsol": 1.491, "HSE06": 1.786}, "barrier for hopping, in any other direction": {"r²SCAN+rVV10": 1.918, "rev-vdW-DF2": 1.825, "HSE06": 1.968}, "adsorption energy": {"r²SCAN+rVV10": -1.308, "rev-vdW-DF2": -1.527, "PBEsol": -1.559, "HSE06+D3(BJ)": -1.066}}, "not_found": ["The barrier for hopping in any other direction isn't given in PBEsol, as it repeated only the route beneath the surface, though one on top is lower in it."], "agreement_between_methods": ["The barrier for hopping spans 0.295 eV among these 4 methods, or 18% of their mean size.", "The adsorption energy spans 0.493 eV among these 4 methods, or 36% of their mean size.", "They agree on the sign of each energy that more than one of them gives."], "rates_per_second": {"about": "At 25, 100, 250 and 400 °C, for crossing one copy of that saddle from the site that its barrier counts from, by transition-state theory with no tunnelling or recrossing. Every method takes r²SCAN+rVV10's prefactors, which treat the adatom alone, on a held slab, as a quantum harmonic oscillator. The prefactors haven't been checked against measurements, and an error of 0.1 eV in a barrier changes a rate 49-fold at 25 °C and 5.6-fold at 400 °C.", "hopping, in the easiest direction": {"prefactor": "5.8e14, 2.5e14, 1.0e14, 6.0e13 (from vibrations of 13.0, 22.5 and 111.0 THz at the site, and 37.4 and 50.7 THz across the saddle)", "r²SCAN+rVV10": "8.8e-16, 3.8e-10, 1.0e-3, 3.7e0", "rev-vdW-DF2": "1.8e-14, 4.2e-9, 5.6e-3, 1.4e1", "PBEsol": "3.6e-11, 1.9e-6, 4.3e-1, 4.1e2", "HSE06": "3.7e-16, 1.9e-10, 6.2e-4, 2.5e0", "fastest_over_slowest": "9.7e4, 9.6e3, 6.9e2, 1.6e2"}, "hopping, in any other direction": {"prefactor": "1.3e13, 1.2e13, 1.1e13, 1.1e13 (from vibrations of 13.0, 22.5 and 111.0 THz at the site, and 37.1 and 98.4 THz across the saddle)", "r²SCAN+rVV10": "4.8e-20, 1.5e-13, 3.8e-6, 4.7e-2", "rev-vdW-DF2": "1.8e-18, 2.7e-12, 3.0e-5, 2.3e-1", "HSE06": "6.9e-21, 3.2e-14, 1.2e-6, 2.0e-2", "fastest_over_slowest": "2.6e2, 85, 24, 12"}}, "routes_in_r²SCAN+rVV10": {"barrier for hopping, in the easiest direction": "On the corrected potential the route has 5 moves, of 1.5, 2.3, 3.6, 1.5 and 1.5 Å, and advances by (5.7, -3.7) Å.", "barrier for hopping, in any other direction": "On the corrected potential the route has 7 moves, of 1.2, 2.8, 3.0, 2.1, 2.4, 1.5 and 1.5 Å, and advances by (-0.7, -7.4) Å. It stops at a minimum beneath the surface. "}, "sites_and_saddles_in_r²SCAN+rVV10": {"lowest site": {"nearest_neighbours_A": "1 O at 0.96", "height_over_the_clean_slab's_outermost_atom_A": 0.71, "most_displaced_atom_of_the_slab": "Zr, by 0.16 Å", "adatom's_Bader_charge_e": 0.58, "adatom's_Hirshfeld_moment_muB": 0.0, "highest_filled_and_lowest_empty_level_at_the_sampled_k_points_from_the_vacuum_eV": {"HSE06+D3(BJ)": [-2.23, -2.08]}, "atoms_around_the_adatom_A": "H 0.00 0.00 0.00; O 0.25 0.74 -0.56; O 0.17 -1.74 -1.72; Zr 1.43 -0.16 -2.26; Zr -1.36 1.66 -1.68; O -2.48 -0.26 -1.21; O -0.33 0.81 -3.15; O 3.20 -0.20 -1.14; Zr -1.89 -2.34 -1.86; O 0.01 3.25 -1.66; O 2.35 1.80 -2.62"}, "saddle of the hop in the easiest direction": {"energy_over_the_lowest_site_eV": 1.764, "nearest_neighbours_A": "1 O at 1.19, 1 O at 1.22, 1 Zr at 2.11, 1 Zr at 2.18", "height_over_the_clean_slab's_outermost_atom_A": -0.12, "most_displaced_atom_of_the_slab": "O, by 0.34 Å", "adatom's_Bader_charge_e": 0.58, "adatom's_Hirshfeld_moment_muB": 0.0, "highest_filled_and_lowest_empty_level_at_the_sampled_k_points_from_the_vacuum_eV": {"HSE06+D3(BJ)": [-2.47, -2.34]}, "adatom's_rough_share_of_the_motion_along_the_path": 0.78, "atoms_around_the_adatom_A": "H 0.00 0.00 0.00; O -1.17 0.10 -0.19; O 1.13 -0.08 -0.47; Zr -0.10 1.81 -1.08; Zr -0.15 -2.04 -0.76; O 1.41 -2.80 0.12; O 1.90 2.21 -1.17; O -0.07 1.23 -3.01; O -2.02 -1.72 -1.97; Zr 3.06 0.38 -1.27; Zr -3.17 0.17 -1.30; O -2.17 2.07 -1.79; O 0.81 -2.59 -2.37; O -0.70 3.71 -0.41; O -1.36 -3.74 -0.40"}, "saddle of the hop in another direction": {"energy_over_the_lowest_site_eV": 1.918, "place": "beneath the surface", "nearest_neighbours_A": "1 O at 0.98, 1 O at 1.92, 1 O at 2.03, 1 Zr at 2.22, 1 Zr at 2.26", "height_over_the_clean_slab's_outermost_atom_A": -2.68, "most_displaced_atom_of_the_slab": "Zr, by 0.26 Å", "adatom's_Bader_charge_e": 0.59, "adatom's_Hirshfeld_moment_muB": 0.0, "highest_filled_and_lowest_empty_level_at_the_sampled_k_points_from_the_vacuum_eV": {"HSE06+D3(BJ)": [-2.46, -2.31]}, "adatom's_rough_share_of_the_motion_along_the_path": 0.9, "atoms_around_the_adatom_A": "H 0.00 0.00 0.00; O -0.85 0.37 -0.31; O 1.68 -0.52 -0.77; O 0.20 -0.94 1.79; Zr 0.03 -0.47 -2.17; Zr -1.11 0.88 1.76; O 0.97 1.38 1.58; Zr 2.17 -0.44 1.31; O 1.02 1.51 -2.39; O -1.29 -2.02 -1.92; O -2.26 -0.71 2.34; O -2.99 1.26 0.73; Zr -1.06 -2.63 1.80; O -0.13 -3.38 0.19; Zr -2.79 1.34 -1.39; O -1.75 0.46 -2.96; O -1.44 2.90 -1.50; O 3.35 1.14 0.57; Zr 3.06 1.10 -1.60; O 2.57 -2.44 0.76; O 1.17 -2.29 -2.62; O -2.95 -2.53 0.57; O -3.74 -0.59 -1.05; Zr 2.20 3.04 1.27; Zr 0.51 3.49 -1.83; Zr 2.91 -2.37 -1.35; O 0.52 4.00 0.21; O -1.69 2.87 2.27; O 2.56 3.10 -1.04"}}, "clean_surface": {"band_edges_on_a_Γ_centred_2x2_mesh_from_the_vacuum_eV": {"r²SCAN+rVV10": [-6.85, -2.73], "HSE06+D3(BJ)": [-7.54, -2.34]}, "the_same_at_the_k_points_of_the_adatom's_runs,_which_can_miss_the_edges": {"r²SCAN+rVV10": [-6.85, -2.73], "HSE06+D3(BJ)": [-7.54, -2.34]}}, "free_atom": {"moment_muB": {"r²SCAN+rVV10": 1.0, "rev-vdW-DF2": 1.0, "PBEsol": 1.0, "HSE06+D3(BJ)": 1.0}}, "notes_on_the_results": {"doubts": ["In r²SCAN+rVV10, rev-vdW-DF2 and HSE06 a saddle lies above the free atom, so the atom may leave the surface before it makes that hop.", "The saddle of the hop in another direction lies beneath the surface.", "In r²SCAN+rVV10 the lowest site, saddle of the hop in the easiest direction and saddle of the hop in another direction have partly filled or nearly touching levels, so the energy and moment there may depend on the cell and the k-mesh, and no polaron was sought."]}, "run_times": ["r²SCAN+rVV10 relaxation of a clean slab (108 atoms): 218 s on 16 vCPUs (AMD EPYC).", "search for sites and paths on the learned potential PET-MAD-S v1.6.0 (109 atoms): 868 s on 16 vCPUs (Intel Xeon).", "r²SCAN+rVV10 single points that steer the search in the DFT code, 23 runs (109 atoms): 70 to 727 s each on 16 vCPUs (AMD EPYC, AMD EPYC 9755, Intel Xeon, Intel Xeon 6975P-C).", "search for sites and paths on the learned potential PET-MAD-S v1.6.0, corrected to the DFT points so far, 6 runs (109 atoms): 1,853 to 8,537 s each on 16 vCPUs (AMD EPYC, Intel Xeon).", "r²SCAN+rVV10 points that settle a minimum, and its search for lower states, in the DFT code (109 atoms): 843 s on 16 vCPUs (AMD EPYC).", "r²SCAN+rVV10 points that settle a saddle, and its search for lower states, in the DFT code, 3 runs (109 atoms): 649 to 2,541 s each on 16 vCPUs (AMD EPYC, Intel Xeon).", "r²SCAN+rVV10 single point of a clean slab, with the search for lower states, in the DFT code (108 atoms): 150 s on 16 vCPUs (AMD EPYC).", "r²SCAN+rVV10 states of a free atom in the DFT code (1 atoms): 39 s on 8 vCPUs (AMD EPYC).", "r²SCAN+rVV10 single point of a clean slab, for its band edges, in the DFT code (108 atoms): 8 s on one H200.", "r²SCAN+rVV10 single points for the adatom's vibrations in the DFT code, 2 runs (109 atoms): 317 to 823 s each on 16 vCPUs (AMD EPYC 9755, Intel Xeon).", "r²SCAN+rVV10 single points for the adatom's vibrations in the DFT code (109 atoms): 19 s on one H100.", "rev-vdW-DF2 relaxation of a clean slab, 2 runs (108 atoms): 67 to 206 s each on 16 vCPUs (AMD EPYC).", "rev-vdW-DF2 single point of a clean slab, with the search for lower states, in the DFT code (108 atoms): 173 s on 16 vCPUs (AMD EPYC).", "rev-vdW-DF2 states of a free atom in the DFT code (1 atoms): 23 s on 8 vCPUs (AMD EPYC).", "rev-vdW-DF2 points that settle a minimum, and its search for lower states, in the DFT code (109 atoms): 358 s on 16 vCPUs (AMD EPYC).", "rev-vdW-DF2 points that settle a saddle, and its search for lower states, in the DFT code (109 atoms): 348 s on 16 vCPUs (AMD EPYC).", "rev-vdW-DF2 points that settle a saddle, and its search for lower states, in the DFT code (109 atoms): 35 s on one H100.", "PBEsol relaxation of a clean slab, 2 runs (108 atoms): 64 to 181 s each on 16 vCPUs (AMD EPYC).", "PBEsol single point of a clean slab, with the search for lower states, in the DFT code (108 atoms): 227 s on 16 vCPUs (Intel Xeon).", "PBEsol states of a free atom in the DFT code (1 atoms): 8 s on 8 vCPUs (AMD EPYC).", "PBEsol points that settle a minimum, and its search for lower states, in the DFT code (109 atoms): 623 s on 16 vCPUs (Intel Xeon).", "PBEsol points that settle a saddle, and its search for lower states, in the DFT code (109 atoms): 250 s on 16 vCPUs (AMD EPYC).", "PBEsol points that settle a saddle, and its search for lower states, in the DFT code (109 atoms): 36 s on one H100.", "HSE06+D3(BJ) single point of a clean slab, with the search for lower states, in the DFT code (108 atoms): 49 s on one H200.", "HSE06+D3(BJ) states of a free atom in the DFT code (1 atoms): 17 s on 8 vCPUs (AMD EPYC).", "HSE06+D3(BJ) single point of a clean slab, for its band edges, in the DFT code (108 atoms): 12 s on one H200.", "HSE06+D3(BJ) single points, with the search for lower states, in the DFT code (109 atoms): 251 s on one H100."]}